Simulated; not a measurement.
{"formula": "Ni2FeGeO6", "space_group": "P1", "property": "orbital make-up of the electronic states", "method": {"name": "r²SCAN+U (U = 2.4 eV on Ni and 2.5 eV on Fe), with Löwdin's projections of the states", "program": "our DFT code", "known_error": "In our tests on eleven compounds of Cr to Ni, VASP's U, which acts on other orbitals than our DFT code's, gave the d states 1 to 9 points more of the valence edge, in one made the lowest empty state another band's, and moved the d states' centre up by up to 0.4 eV and the anion's p down by up to 0.6 in the five where those were compared, while another choice of orbitals often changes a share by 10 to 60% of itself."}, "notes": ["Our DFT code projects the states on free atoms' orbitals, made orthogonal by Löwdin's method, and our own script averages over energy, so counts and shares are approximate.", "A shell's centre is the mean energy of the middle 80% of its filled states, over all its element's atoms, and its marks are the means around their 10% and 90% points. Its count includes its share of the bonds, so a formally empty shell has one too.", "What a shell has below the lowest energy that is counted, as in the 2s bands of N, O and F, is left out, so its count can be short.", "Energies are from the valence-band top, and states are counted down to −12 eV, or −17 for Ge 4s. A shell may have gaps between its marks, so its centre is a mean and needn't be a level. Weight in a distant band can pull a mark far out, and the centre too.", "The U lowers the filled states of the shell that it acts on and raises the empty ones, so these figures depend on its size.", "The shares of the highest filled and the lowest empty state are means over any states that are degenerate with them. Those within 0.3 eV can differ, since a flatter band nearby can outweigh that state.", "The rest of the states lies in shells that aren't named, such as most elements' outer s, or in no orbital, as between the atoms. Most metals' empty p shells aren't projected on, so their neighbours' counts and shares take in part of that weight.", "The remaining notes are on the crystal's structure and ground state.", "In our tests on oxides, the gap in r²SCAN with a U missed measured ones by 0.5 eV on average, and was about as often too wide as too narrow.", "r²SCAN+U can choose the wrong magnetic order, or give one to a crystal that really has none."], "caution": "The crystal's structure or ground state is in some doubt; see the notes after the results.", "values": {"filled_shells": {"Ni 3d": {"electrons_per_atom": 8.1, "centre_eV": -3.08, "lower_mark_eV": -5.7, "upper_mark_eV": -1.1}, "Fe 3d": {"electrons_per_atom": 5.6, "centre_eV": -6.07, "lower_mark_eV": -7.5, "upper_mark_eV": -2.2}, "Ge 4s": {"electrons_per_atom": 0.6, "centre_eV": -8.05, "lower_mark_eV": -8.8, "upper_mark_eV": -3.8}, "Ge 4p": {"electrons_per_atom": 0.9, "centre_eV": -5.29, "lower_mark_eV": -7.1, "upper_mark_eV": -2.3}, "O 2p": {"electrons_per_atom": 5.1, "centre_eV": -3.42, "lower_mark_eV": -6.7, "upper_mark_eV": -0.9}}, "shares_within_0.3_eV_of_the_valence_band_top_percent": {"O 2p": 66, "Ni 3d": 27, "Fe 3d": 4, "the rest": 2}, "shares_within_0.3_eV_of_the_conduction_band_bottom_percent": {"O 2p": 55, "Ni 3d": 37, "Fe 3d": 4, "Ge 4p": 1, "the rest": 3}, "shares_of_the_highest_filled_state_percent": {"O 2p": 70, "Ni 3d": 24, "Fe 3d": 4, "the rest": 2}, "shares_of_the_lowest_empty_state_percent": {"O 2p": 53, "Ni 3d": 38, "Fe 3d": 5, "Ge 4p": 1, "the rest": 4}}, "structure": {"cell": {"a": 4.903, "b": 4.94, "c": 5.297, "alpha": 62.76, "beta": 89.77, "gamma": 61.31}, "sites": [["Ni", "1a", 0, 0, 0], ["Ni", "1a", 0.4908, 0.0209, 0.4693], ["Fe", "1a", 0.2074, 0.5914, 0.6063], ["Ge", "1a", 0.6923, 0.6103, 0.0765], ["O", "1a", 0.0664, 0.1421, 0.2629], ["O", "1a", 0.2937, 0.1032, 0.7978], ["O", "1a", 0.4214, 0.5109, 0.2845], ["O", "1a", 0.5954, 0.512, 0.7916], ["O", "1a", 0.798, 0.797, 0.2692], ["O", "1a", 0.9008, 0.8094, 0.7978]], "relaxed_in": "r²SCAN+U (U = 2.4 eV on Ni and 2.5 eV on Fe)", "starting_structure": "a calculated one from the Alexandria database"}, "ground_state": {"method": "r²SCAN+U", "program": "our DFT code", "energy_above_hull_meV_per_atom": 69, "magnetic_order": "antiferromagnetic"}, "notes_on_the_results": {"notes": ["The remaining notes are on the crystal's structure and ground state.", "The electrons with a U may settle in several states, and this is the lowest that a search found in this cell."]}, "run_times": {"this_property": ["Our DFT code, r²SCAN+U single point with density of states (20 atoms, 144 k-points, 1,056-point k-mesh for the density of states, spin-polarised): 4.0 min on 16 vCPUs (AMD EPYC)."]}}